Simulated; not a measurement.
{"formula": "CaMnRhGe2", "space_group": "I-4m2", "property": "magnetic moments under pressure", "method": {"name": "r²SCAN, from cells of slightly less and more volume with the shape and atoms relaxed, at 0 K", "program": "dft", "known_error": "In our tests of r²SCAN on three strongly magnetic metals, the net moment's fall with pressure was within 12% of the measured one in two of them, but three times too small in YFe₂, and in 29 crystals whose d ln m/d ln V was 1 or more, another meta-GGA found no magnetic order in half, and typically differed by a factor of two in the rest."}, "notes": ["The remaining notes are on the crystal's structure and ground state.", "r²SCAN can give a metal moments that are too large, or that the real one lacks, and can choose the wrong order."], "caution": "The crystal's structure or ground state is in some doubt; see the notes after the results.", "structure": {"cell": {"a": 4.07, "c": 10.859}, "sites": [["Ca", "2a", 0, 0, 0], ["Mn", "2c", 0, 0.5, 0.25], ["Rh", "2d", 0, 0.5, 0.75], ["Ge", "4e", 0, 0, 0.3816]], "relaxed_in": "r²SCAN", "starting_structure": "a calculated one, made by putting other elements into a structure from the Materials Project or the Crystallography Open Database and relaxing it with the learned potential PET-OMat"}, "values": {"log_moment_slope_with_log_volume": 0.61, "hydrostatic_bulk_modulus_GPa": 94.9}, "ground_state": {"method": "r²SCAN", "program": "dft", "energy_above_hull_meV_per_atom": 32, "magnetic_order": "antiferromagnetic"}, "notes_on_the_results": {"notes": ["With 2% less and more volume (steps of 0.02 in ln V), and the shape and atoms relaxed, in the same magnetic order, the pressure changes by +1.99 and −1.80 GPa, which is a bulk modulus of 94.9 GPa. Each 1% of volume changes a by 0.34% and c by 0.31%.", "The integral of the spin density's size, which is 0.87 μB per atom, changes by −1.26% when squeezed and by +1.19% when stretched, so d ln m/d ln V is 0.61.", "The remaining notes are on the crystal's structure and ground state.", "In its magnetic order, a distortion shifts atoms by up to 0.01 Å, which is averaged out in the structure that is given."]}, "run_times": {"this_property": ["r²SCAN relaxation in a fixed cell, 7 runs (10 atoms, 525 k-points, spin-polarised): from 42 s (3 steps) to 59 s (5 steps) on 16 vCPUs (AMD EPYC), summing to 6.0 min."]}}